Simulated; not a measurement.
{"formula": "HfZrO4", "space_group": "P-1", "property": "electronic permittivity and Born charges", "method": {"name": "HSE06 perturbation theory, with the ions held, on the structure from r²SCAN", "program": "dft", "known_error": "In our tests of HSE06 on 19 crystals without moments, the electronic permittivity was typically 2% from the measured one, and at worst 35% too low."}, "notes": ["Those differ slightly, which adds to the error of any difference between the runs, and can by itself fail a check.", "The indices and the reflectance, at normal incidence, hold well below the gap and above the vibrations, and the polarisability is by Clausius and Mossotti's relation. A single permittivity is a mean over directions, and the single index and the reflectance follow from the mean electronic permittivity. The principal indices are listed lowest first, and the birefringence is their spread.", "Tensors have x along a and y in the plane of a and b, and a Born tensor is that of the atom at its site's listed position, with a row for each direction of the field. An element's sites are numbered in the structure's order.", "The structure's stability wasn't tested in HSE06.", "The values leave out spin–orbit coupling.", "The remaining notes are on the crystal's structure and ground state.", "The gap in r²SCAN is typically 20 to 30% too narrow, by our tests."], "caution": "Some of these results are doubtful; see the notes after them.", "structure": {"cell": {"a": 5.134, "b": 5.204, "c": 5.313, "alpha": 89.89, "beta": 80.57, "gamma": 89.85}, "sites": [["Hf", "2i", 0.223, 0.4588, 0.2084], ["Zr", "2i", 0.2246, 0.0427, 0.7095], ["O", "2i", 0.0505, 0.7553, 0.9783], ["O", "2i", 0.052, 0.7404, 0.4781], ["O", "2i", 0.429, 0.1673, 0.3436], ["O", "2i", 0.4319, 0.3343, 0.8448]], "relaxed_in": "r²SCAN", "starting_structure": "an ordered model of a disordered alloy, made by putting other elements into a structure from the Materials Project or the Crystallography Open Database and relaxing it with the learned potential PET-OMat"}, "values": {"electronic_permittivity": 4.4, "refractive_index": 2.1, "principal_refractive_indices": [2.048, 2.118, 2.128], "birefringence": 0.08, "reflectance_below_the_gap": 0.126, "electronic_polarisability_Å3_per_formula_unit": 8.88, "electronic_permittivity_tensor": [[4.47, 0, -0.12], [0, 4.49, 0.01], [-0.12, 0.01, 4.25]], "born_charges_e": [{"site": "Hf", "mean": 5.14, "tensor": [[5.26, -0.36, -0.18], [-0.14, 5.36, -0.14], [-0.18, -0.32, 4.78]]}, {"site": "Zr", "mean": 5.18, "tensor": [[5.38, 0.34, -0.24], [0.13, 5.29, 0.18], [-0.24, 0.34, 4.86]]}, {"site": "O1", "mean": -2.56, "tensor": [[-2.37, -0.15, 0.02], [-0.19, -2.73, 0.36], [0.06, 0.4, -2.58]]}, {"site": "O2", "mean": -2.54, "tensor": [[-2.39, 0.16, 0], [0.19, -2.71, -0.35], [0.02, -0.39, -2.54]]}, {"site": "O3", "mean": -2.6, "tensor": [[-2.94, 1.08, 0.23], [1.29, -2.58, 0.61], [0.21, 0.64, -2.28]]}, {"site": "O4", "mean": -2.61, "tensor": [[-2.93, -1.08, 0.18], [-1.28, -2.63, -0.66], [0.14, -0.68, -2.26]]}]}, "ground_state": {"method": "r²SCAN", "program": "dft", "energy_above_hull_meV_per_atom": 0, "magnetic_order": "none"}, "notes_on_the_results": {"notes": ["The field's k-mesh was a little too coarse. So HSE06's response is corrected by two thirds of the change that r²SCAN shows from that mesh to a converged one, since HSE06's electronic permittivity changed by about that share in our tests. Uncorrected, the mean electronic permittivity is 4.39."]}, "run_times": {"this_property": ["HSE06 single point (12 atoms, 3×3×3 k-mesh): 9 s on 16 vCPUs (AMD EPYC).", "HSE06 DFPT permittivity and Born charges with their ground state (12 atoms, 3×3×3 k-mesh): 2.9 min on 16 vCPUs (AMD EPYC).", "r²SCAN DFPT permittivity and Born charges with their ground state (12 atoms, 3×3×3 k-mesh): 25 s on 16 vCPUs (AMD EPYC).", "r²SCAN DFPT permittivity and Born charges with their ground state (12 atoms, 72 k-points, further k-points of its own for the field's response): 8 s on 16 vCPUs (AMD EPYC).", "Together these used 58 vCPU-minutes."]}}